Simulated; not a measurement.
{"formula": "TmZnSn2", "space_group": "P4/nmm", "property": "optical response and colour of a metal", "method": {"name": "r²SCAN", "program": "our DFT code", "known_error": "In our tests on 21 metals, its reflectance near 633 nm missed the measured one by 4 percentage points in the median, but by 19 to 28 in copper, TiN and AuAl₂, and in an earlier test by 38 in VN."}, "notes": ["The spectrum is that of independent particles, without local fields or spin–orbit coupling. The free electrons' damping isn't calculated, but taken as 0.1 eV. The transitions between bands are smeared by 0.1 eV, and their lifetimes, which would smooth peaks and dips, are left out.", "A reflectance is a flat surface's at normal incidence, and the colour is that of its mirror reflection in daylight. They and ε are means over polarisations. The film is free-standing and has that mean ε, and the sunlight is AM1.5G. The sphere is far smaller than the wavelength, and a value for a range is a mean over photon energy.", "The 4f electrons of Tm are held in the core, so every transition from or to them is missing.", "The lowest plasmon is taken as the first energy at which ε₁ rises through zero with an ε₂ under 2, or under 5 if that zero is sharp. The strongest peak of energy loss can lie far higher. Over 8 eV ε₁ often grazes zero, so the plasmon can be many eV wide, and another zero could have counted. Its energy hasn't been tested against measurement.", "The remaining notes are on the crystal's structure and ground state.", "Tm is calculated as trivalent, with its 4f electrons held in the core, so their moment and levels are left out. Its PAW file is pslibrary's, regenerated with an added f projector that was set by agreement with VASP.", "r²SCAN puts grey tin, the reference for Sn, about 0.1 eV per atom too far below white tin, the metal (against the real difference in Mehl et al., arXiv:2010.07168). So a metal's formation energy can be about 0.1 eV too high for each Sn atom, as our fit to measured intermetallics also finds, with a wide scatter. That changes its energy above the hull only where elemental Sn is a competing phase.", "The ground state's values with spin–orbit coupling are our DFT code's without it, plus the changes that VASP finds in r²SCAN, since our DFT code can't add it with our PAW files that hold 4f electrons in the core."], "values": {"unscreened_plasma_energy_of_free_electrons_eV": 5.45, "least_unscreened_plasma_energy_over_polarisations_eV": 4.24, "polarisation_of_plasmon_and_onset": "across c", "lowest_plasmon_eV": 14.21, "interband_onset_eV": null, "reflectance_percent": {"450 nm": 60, "550 nm": 57, "633 nm": 54, "650 nm": 54}, "permittivity_at_633_nm": {"ε1": 4.8, "ε2": 25}, "interband_ε2": {"0.5 eV": 81, "0.75 eV": 34, "1 eV": 21, "1.25 eV": 16, "1.5 eV": 18, "2 eV": 25, "3 eV": 21, "5 eV": 7.1}, "colour_CIELAB": {"L*": 80, "a*": -1, "b*": -3, "C*": 3}, "sunlight_absorbed_by_an_opaque_piece_percent": 38, "daylight_through_a_10_nm_film_percent": 16, "width_of_hyperbolic_range_eV": 0.0, "absorption_of_a_small_sphere_in_water_um2_per_um3": {"400 to 700 nm": 11, "700 to 1350 nm": 6.0}, "mean_interband_ε2_from_800_to_2500_nm": 28}, "structure": {"origin_choice": 2, "cell": {"a": 4.3, "c": 9.745}, "sites": [["Tm", "2c", 0.25, 0.25, 0.2496], ["Zn", "2a", 0.75, 0.25, 0], ["Sn", "2b", 0.75, 0.25, 0.5], ["Sn", "2c", 0.25, 0.25, 0.8179]], "relaxed_in": "r²SCAN", "starting_structure": "a calculated one from the Materials Project"}, "ground_state": {"method": "r²SCAN", "program": "our DFT code", "energy_above_hull_meV_per_atom": 33, "magnetic_order_without_4f_moments": "none"}, "notes_on_the_results": {"notes": ["The free electrons' plasma energy is 5.45 eV (6.0 across c and 4.2 along c). The plasmon is given for light polarised across c, where the crystal conducts best. That polarisation's ε₁ first rises through zero at 1.57 eV, but with an ε₂ of 18 that is too damped to count as a plasmon. The lowest zero that is sharp, or has little loss, is the plasmon at 14.21 eV.", "Up to 8 eV, the mean ε₂ of the transitions between bands has a local peak of 28 at 2.4 eV. For light polarised across c, the ε₂ of the transitions between bands is already over 1 at 0.3 eV, the lowest energy that is looked at, so no onset is given. A clear window, in which it stays under 1 just above the plasmon, is looked for only where the plasmon lies under 5 eV.", "At 633 nm, depending on the polarisation, it reflects 52% across c and 58% along c, a contrast of 6 points.", "The absorption of a small sphere of it in water has no strong, clear peak between 0.5 and 5 eV, but rises to 64 μm² per μm³ by 5 eV. The sphere's plasmon needs ε₁ near −3.5 and a small ε₂.", "From 1.27 eV to 1.56 eV, ε₁ is negative for one polarisation and positive for another, and that is the widest of several such stretches. But to count as hyperbolic it has to be larger in size than ε₂ in both, and no such range is 0.05 eV wide. Within that stretch it comes nearest at 1.36 eV, where ε is −6.7 + 17i across c and 6.2 + 17i along c."]}, "run_times": {"this_property": ["Our DFT code, r²SCAN single point with independent-particle optics (8 atoms, 300 k-points, 62 empty bands): 17 min on 4 vCPUs (AMD EPYC)."]}}